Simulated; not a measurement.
{"material": "amorphous SiO₂/largely crystalline HfO₂ with an oxide layer of Ac, at 10.9×10¹⁴ cations/cm²", "family": "thinner and thicker dipole layers between amorphous silica and largely crystalline hafnia", "design": {"dopant": "Ac", "codopant": null, "share": 50, "cations": 12}, "added_cations_1e14_per_cm2": {"Ac": 10.88}, "method": "Learned potentials made this structure. NEP89 quenched the two films, and PET-MAD relaxed them, and then, with every mass set to 25 u, melted the middle of the stack at 5000 K, held it at 3200 K for 4.5 ps, cooled it to 1400 K in 9 ps and then to 100 K, and relaxed it. r²SCAN at 500 eV (PAW, Γ point, dipole correction) then relaxed it for up to 12 steps, towards 0.12 eV/Å. Atoms tagged 0 stayed where the potentials put them, and those tagged 2 moved as one body. The undoped stacks' and crystalline oxides' values were calculated beforehand in the DFT code, with the same PAW files. A threshold shift is the vacuum step of a blank, which is the same stack with a layer of HfO₂, less this stack's. The blank's layer has as many cations as this one. What HSE06 adds to the blank is taken from a blank with eight. No cell was tested for whether bonds still join the silica to the hafnia.", "check_against_measurements": "At this dose the method failed its check. With La, Al and Y, mean shifts from the blank were 0.37 V off, where predicting no shift gives 0.29, though the three came out in the measured order. From the stack with no layer, which wasn't the check's zero, they were 0.20 V off. The measured values were interpolated or scaled from other doses, and the other elements and quantities are unchecked at this one. No measured shift was compared for Ac.", "limits": "There is no silicon channel, gate metal or fixed charge, and the layer was put at the interface by hand. The potentials have no explicit long-range electrostatics. PET-MAD's energies favour large dipoles more than r²SCAN's do, so it probably exaggerates differences between layers. The slab's free faces can set its gap. The melt's height is fixed by an assumed volume for each oxide, which the added thickness mostly repeats.", "note": "This is one small glass. Its step scatters from glass to glass by 0.6 to 1.2 V, depending on the layer, so only the mean of many is a prediction. A state's shares are as the DFT code divides it among the atoms, and another division would give other shares.", "zero_of_the_shifts": "The blank only adds HfO₂ to HfO₂, which should shift nothing, yet its vacuum step lies 0.41 ± 0.05 V from that of the stack with no layer, for an unknown cause. So the zero of these shifts is unsure by about that much, and those from the blank were mostly more negative than the measured ones.", "threshold_shift_of_all_cells_V": {"mean": -0.761, "standard_error": 0.081, "cells": 127, "mean_from_the_stack_with_no_layer": -0.349}, "r2SCAN": {"vacuum_step_hafnia_less_silica_eV": -1.87, "slab_gap_eV": 3.912, "highest_filled_state_shares": {"O": 0.94, "Si": 0.04, "Hf": 0.0, "Ac": 0.02}, "lowest_empty_state_shares": {"O": 0.42, "Si": 0.0, "Hf": 0.56, "Ac": 0.01}, "threshold_shift_V": -0.217, "largest_force_left_eV_per_angstrom": 0.539, "dopants": {"Ac": {"effective_coordination_number": 5.79, "oxygen_bond_angstrom": 2.553, "share_of_its_oxygens_on_Si": 0.53, "share_of_its_oxygens_on_Hf": 0.49}}, "Si_O_Si_bridges": 37, "oxygens_on_one_Si": 22, "O_O_bonds": 0}, "structure_from_the_learned_potentials": {"cell_angstrom": [10.5, 10.5, 32.0], "elements": "O O Si O Si O O O O O Si Si O O O O O O O Si O O Si O O O O O Si O O O O Si O Si O Si O O Si O O O Si O O O Si O Si Si Si Si Si O O O O O O O O O Si Si Si Si O Si O Si O O O Hf O O O O O O O Hf Hf O O O O O Hf Hf O O O O O O Hf Hf O O Hf O Hf O O Hf Hf O Hf Hf O O Hf O Hf O O Hf O O O O O O Hf O Hf O O Hf O O O Hf O Hf Hf O O Hf Hf O O O Ac Ac Ac Ac O O Ac O Ac O O Ac Ac O O Ac O O O O O Ac O Ac O Ac O O", "tags": "111011001000011111000100110010101011101010011011010000000011000001111111212212121112222111212211112111111221122112221222212122221122111211222112111111111111111111111111111111", "positions_angstrom": [[5.517, 0.017, 15.126], [10.205, 4.322, 9.82], [2.406, 0.45, 9.691], [2.556, 7.418, 8.964], [6.211, 9.812, 13.819], [1.554, 3.163, 14.872], [2.048, 0.667, 8.137], [3.734, 3.728, 6.203], [1.498, 9.644, 10.114], [0.396, 8.59, 7.919], [4.088, 7.032, 8.613], [5.14, 9.681, 7.084], [4.251, 5.845, 7.526], [5.16, 10.358, 12.603], [8.618, 3.968, 12.192], [10.269, 5.693, 12.202], [0.379, 7.423, 10.402], [2.189, 4.929, 9.849], [7.866, 5.01, 7.814], [4.957, 4.532, 6.888], [5.914, 10.472, 8.286], [8.301, 10.431, 9.504], [1.022, 4.642, 8.777], [4.654, 8.32, 7.823], [6.396, 1.314, 10.68], [6.196, 9.222, 10.487], [7.579, 8.41, 8.115], [7.849, 2.363, 8.553], [0.4, 2.12, 15.265], [9.134, 9.117, 6.042], [10.065, 2.754, 16.58], [1.551, 3.405, 7.865], [6.996, 4.276, 10.172], [1.189, 8.236, 9.267], [10.365, 8.11, 12.899], [10.072, 4.236, 11.436], [5.603, 4.223, 17.573], [7.139, 3.821, 8.633], [1.836, 1.762, 10.43], [9.204, 5.132, 5.671], [1.907, 2.259, 11.974], [6.347, 9.361, 6.009], [3.873, 10.435, 6.411], [0.668, 3.291, 12.133], [0.665, 7.041, 11.963], [7.524, 7.031, 5.928], [3.298, 1.702, 17.371], [6.312, 8.244, 14.198], [2.306, 0.413, 6.553], [3.924, 0.222, 10.252], [7.704, 5.474, 6.266], [7.001, 9.549, 9.109], [0.225, 5.644, 6.059], [2.143, 3.384, 6.323], [7.676, 8.526, 6.489], [5.615, 3.677, 8.104], [6.231, 4.824, 5.859], [2.024, 1.841, 5.82], [4.839, 6.642, 9.947], [9.0, 1.77, 11.05], [0.423, 7.21, 5.603], [0.58, 5.734, 7.652], [1.295, 9.807, 5.887], [1.266, 4.502, 5.494], [0.193, 8.676, 6.327], [5.683, 4.42, 15.958], [7.13, 4.568, 11.747], [7.901, 1.463, 9.947], [7.078, 6.101, 12.155], [9.056, 1.74, 17.431], [4.642, 5.568, 15.47], [5.375, 0.059, 10.978], [9.243, 7.033, 24.671], [7.672, 10.391, 13.401], [7.494, 9.786, 26.445], [5.746, 8.497, 26.065], [3.955, 5.557, 22.841], [2.248, 4.513, 24.482], [7.789, 1.41, 16.509], [3.998, 2.103, 26.504], [7.377, 0.623, 22.66], [2.121, 8.082, 21.086], [9.59, 0.894, 21.012], [9.25, 3.254, 26.069], [0.495, 0.669, 24.971], [5.752, 4.505, 24.485], [0.499, 2.103, 26.498], [1.93, 5.347, 17.337], [9.761, 8.546, 21.011], [5.353, 8.462, 20.666], [9.244, 8.498, 26.064], [9.061, 4.696, 22.275], [3.991, 9.787, 26.439], [7.495, 7.345, 26.492], [4.153, 0.503, 22.87], [3.573, 7.159, 18.61], [2.759, 0.068, 20.708], [10.08, 6.017, 15.58], [7.495, 5.914, 24.965], [3.672, 8.974, 19.591], [9.901, 0.424, 17.865], [4.786, 9.628, 18.091], [5.549, 6.68, 22.013], [0.721, 0.144, 22.744], [2.061, 4.624, 22.326], [3.993, 7.347, 26.491], [3.995, 4.542, 26.437], [2.621, 9.482, 22.46], [0.433, 6.887, 20.734], [0.491, 9.788, 26.436], [3.994, 5.916, 24.965], [7.87, 1.827, 20.403], [0.347, 3.341, 22.124], [7.5, 2.101, 26.506], [3.996, 0.669, 24.977], [0.497, 4.544, 26.433], [1.84, 7.313, 17.626], [5.749, 9.756, 24.487], [2.246, 7.036, 24.667], [5.75, 3.251, 26.072], [2.248, 1.783, 24.683], [5.85, 2.268, 20.155], [5.745, 7.029, 24.675], [2.885, 2.965, 21.555], [2.243, 9.759, 24.481], [9.248, 4.508, 24.482], [2.248, 3.255, 26.067], [5.749, 1.78, 24.69], [1.613, 0.765, 17.866], [1.968, 9.354, 18.302], [9.246, 1.784, 24.685], [7.497, 0.666, 24.978], [7.566, 7.294, 17.345], [1.88, 5.427, 20.505], [7.422, 8.572, 22.4], [2.244, 8.499, 26.061], [0.047, 7.18, 18.673], [5.808, 9.704, 22.368], [0.495, 5.918, 24.959], [7.5, 4.542, 26.44], [9.24, 9.759, 24.485], [9.1, 9.864, 22.347], [1.153, 1.678, 21.25], [0.496, 7.348, 26.487], [2.602, 7.673, 15.875], [7.272, 0.128, 19.511], [9.994, 0.015, 12.294], [3.477, 1.48, 14.605], [5.172, 7.831, 16.422], [5.654, 1.373, 17.812], [6.067, 3.71, 12.581], [3.264, 2.944, 12.48], [3.586, 4.505, 18.987], [9.356, 5.57, 20.519], [8.977, 5.309, 17.546], [8.547, 2.673, 18.686], [7.254, 4.755, 15.51], [8.352, 6.776, 13.975], [3.897, 5.164, 11.363], [4.284, 8.329, 22.841], [5.257, 5.349, 20.651], [1.873, 5.556, 14.848], [5.333, 2.925, 15.355], [1.23, 0.826, 15.836], [7.833, 3.226, 21.851], [7.324, 5.79, 22.774], [2.157, 6.655, 12.459], [5.328, 3.146, 22.3], [1.687, 0.925, 12.88], [7.452, 2.344, 14.096], [0.412, 5.935, 22.729], [8.627, 8.917, 18.785], [9.812, 1.696, 14.171], [1.197, 2.032, 19.33]]}, "structure_after_r2SCAN": {"cell_angstrom": [10.5, 10.5, 32.0], "elements": "O O Si O Si O O O O O Si Si O O O O O O O Si O O Si O O O O O Si O O O O Si O Si O Si O O Si O O O Si O O O Si O Si Si Si Si Si O O O O O O O O O Si Si Si Si O Si O Si O O O Hf O O O O O O O Hf Hf O O O O O Hf Hf O O O O O O Hf Hf O O Hf O Hf O O Hf Hf O Hf Hf O O Hf O Hf O O Hf O O O O O O Hf O Hf O O Hf O O O Hf O Hf Hf O O Hf Hf O O O Ac Ac Ac Ac O O Ac O Ac O O Ac Ac O O Ac O O O O O Ac O Ac O Ac O O", "tags": "111011001000011111000100110010101011101010011011010000000011000001111111212212121112222111212211112111111221122112221222212122221122111211222112111111111111111111111111111111", "positions_angstrom": [[5.331, 0.162, 15.064], [10.196, 4.362, 9.805], [2.376, 0.441, 9.689], [2.556, 7.418, 8.964], [6.071, 9.999, 13.758], [1.385, 3.439, 14.87], [2.048, 0.667, 8.137], [3.734, 3.728, 6.203], [1.48, 9.638, 10.11], [0.396, 8.59, 7.919], [4.088, 7.032, 8.613], [5.14, 9.681, 7.084], [4.251, 5.845, 7.526], [5.055, 10.489, 12.524], [8.636, 4.153, 12.163], [10.471, 5.711, 12.233], [0.32, 7.427, 10.346], [2.181, 4.937, 9.85], [7.866, 5.01, 7.814], [4.957, 4.532, 6.888], [5.914, 10.472, 8.286], [8.27, 10.464, 9.532], [1.022, 4.642, 8.777], [4.654, 8.32, 7.823], [6.296, 1.378, 10.605], [6.17, 9.256, 10.48], [7.579, 8.41, 8.115], [7.849, 2.363, 8.553], [0.238, 2.406, 15.301], [9.134, 9.117, 6.042], [9.782, 3.093, 16.507], [1.551, 3.405, 7.865], [7.023, 4.309, 10.144], [1.189, 8.236, 9.267], [10.286, 8.212, 12.82], [10.113, 4.316, 11.431], [5.335, 4.594, 17.449], [7.139, 3.821, 8.633], [1.826, 1.746, 10.44], [9.204, 5.132, 5.671], [1.905, 2.296, 11.966], [6.347, 9.361, 6.009], [3.873, 10.435, 6.411], [0.608, 3.247, 12.078], [0.646, 7.162, 11.919], [7.524, 7.031, 5.928], [3.158, 2.188, 17.358], [6.138, 8.413, 14.052], [2.306, 0.413, 6.553], [3.9, 0.2, 10.156], [7.704, 5.474, 6.266], [7.001, 9.549, 9.109], [0.225, 5.644, 6.059], [2.143, 3.384, 6.323], [7.676, 8.526, 6.489], [5.615, 3.677, 8.104], [6.231, 4.824, 5.859], [2.024, 1.841, 5.82], [4.855, 6.662, 9.94], [8.832, 1.858, 11.129], [0.423, 7.21, 5.603], [0.58, 5.734, 7.652], [1.295, 9.807, 5.887], [1.266, 4.502, 5.494], [0.193, 8.676, 6.327], [5.527, 4.719, 15.82], [7.24, 4.888, 11.61], [7.832, 1.493, 9.959], [7.417, 6.43, 11.802], [8.916, 2.064, 17.464], [4.441, 5.794, 15.261], [5.323, 0.096, 10.916], [9.065, 7.936, 24.45], [7.549, 10.586, 13.427], [7.316, 10.688, 26.224], [5.568, 9.399, 25.844], [3.719, 6.52, 22.649], [2.07, 5.416, 24.261], [7.712, 1.336, 16.667], [3.819, 3.006, 26.283], [7.196, 1.612, 22.612], [1.878, 8.888, 20.962], [9.47, 1.904, 20.945], [9.072, 4.157, 25.849], [0.317, 1.572, 24.75], [5.573, 5.407, 24.264], [0.321, 3.006, 26.278], [1.645, 5.858, 17.311], [9.528, 9.344, 20.838], [5.515, 8.929, 20.388], [9.066, 9.4, 25.843], [8.882, 5.587, 22.054], [3.813, 10.69, 26.218], [7.317, 8.248, 26.271], [3.98, 1.401, 22.647], [3.471, 7.641, 18.457], [2.799, 0.72, 20.285], [9.945, 6.387, 15.499], [7.317, 6.816, 24.744], [3.698, 9.442, 19.407], [9.852, 0.927, 18.145], [4.938, 10.067, 18.028], [5.427, 7.424, 21.767], [0.658, 1.071, 22.516], [1.9, 5.614, 22.101], [3.814, 8.25, 26.27], [3.817, 5.445, 26.216], [2.487, 10.41, 22.148], [0.23, 7.755, 20.483], [0.313, 10.691, 26.215], [3.816, 6.819, 24.744], [7.64, 2.551, 20.415], [0.135, 4.311, 21.992], [7.321, 3.004, 26.285], [3.818, 1.572, 24.756], [0.319, 5.446, 26.212], [1.7, 7.855, 17.494], [5.571, 10.658, 24.266], [2.068, 7.938, 24.446], [5.572, 4.154, 25.851], [2.07, 2.686, 24.462], [5.647, 2.685, 20.101], [5.567, 7.932, 24.454], [2.666, 3.893, 21.418], [2.065, 10.662, 24.26], [9.07, 5.411, 24.261], [2.07, 4.158, 25.846], [5.57, 2.683, 24.469], [1.54, 1.266, 18.039], [2.057, 9.834, 18.13], [9.068, 2.686, 24.465], [7.319, 1.569, 24.757], [7.389, 7.719, 17.139], [1.678, 6.279, 20.264], [7.261, 9.468, 22.497], [2.066, 9.402, 25.84], [-0.156, 7.988, 18.457], [5.775, 10.571, 22.027], [0.316, 6.821, 24.739], [7.322, 5.444, 26.219], [9.061, 10.661, 24.264], [8.847, 10.717, 22.066], [0.877, 2.665, 21.165], [0.318, 8.25, 26.266], [2.447, 8.082, 15.742], [7.291, 0.49, 20.367], [9.942, 0.148, 12.336], [3.298, 1.653, 14.69], [5.04, 8.149, 16.261], [5.52, 1.939, 17.696], [6.101, 4.251, 12.544], [3.235, 3.02, 12.484], [3.251, 4.898, 18.82], [9.153, 6.39, 20.286], [8.855, 5.76, 17.454], [8.191, 3.093, 18.541], [7.113, 5.055, 15.465], [8.225, 7.04, 13.881], [3.874, 5.293, 11.468], [4.174, 9.263, 22.352], [5.112, 5.941, 20.579], [1.723, 5.872, 14.775], [5.288, 3.155, 15.296], [1.052, 1.178, 16.022], [7.629, 4.157, 21.571], [7.213, 6.694, 22.59], [2.166, 6.96, 12.404], [5.097, 3.916, 22.118], [1.669, 1.0, 12.923], [7.372, 2.594, 13.941], [0.221, 6.856, 22.526], [8.151, 9.424, 18.628], [9.704, 1.877, 14.196], [1.152, 2.861, 19.239]]}, "run_times": ["melt and quench of 2 cells with the learned potential PET-MAD, 64 runs (174 atoms): 2,699 to 5,147 s each on 4 vCPUs (AMD EPYC, Intel Xeon).", "r²SCAN relaxation, 128 runs (174 atoms): 419 to 4,135 s each on 16 vCPUs (AMD EPYC, Intel Xeon).", "a step, with no result as it stopped with an error, 8 runs: 7 to 9 s each on 16 vCPUs (AMD EPYC, Intel Xeon)."]}